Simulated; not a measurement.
{"title": "A matched pair for the selective deposition of Ru: RuCp₂, with no inhibitor, on NiSi(010) and on SiO₂", "precursor": "RuCp₂ [bis(cyclopentadienyl)ruthenium]", "co-reactant": "H₂ [hydrogen]", "series": ["Selective deposition: RuCp₂ [bis(cyclopentadienyl)ruthenium], with no inhibitor, on two surfaces. The first is each member in turn, and the second is amorphous SiO₂ with 4.1 OH per nm²", "Selective deposition: each precursor, with no inhibitor, on two surfaces. The first is bare NiSi(010), in the setting Pnma, whose b is the shortest axis, and the second is amorphous SiO₂ with 4.1 OH per nm²"], "method": "Plane-wave PAW DFT, on periodic slabs. Learned potentials quenched any glass and proposed the poses and paths, and r²SCAN+rVV10 refined the lowest, so it gives the structures, bond lengths and charges. The other functionals' energies are single points on those structures, with hybrids only where the slab has a gap. A lower pose or path may exist, and only a few sorts of first reaction were searched.", "known_errors": "Such calculations failed our test of whether they predict a measured selectivity. A kinetic rule, which we fixed beforehand, turned their energies into a call of growth on one surface, on the other, or with no selectivity. It was right for 22 of 50 published cases (44%), where always saying “no selectivity” is right for 25. Of the 25 selective cases it got 6 and had 3 backwards, and it called 9 of the other 25 selective. Where all the functionals agreed it was right for 19 of 38. On 24 further cases it got 11, as does that same guess. This tests the slabs, the energies and that rule together, and says nothing of any one energy's accuracy. The simpler comparisons of rates that are given here weren't tested themselves, and neither they nor the methods' agreement should be read as a forecast of whether or where a film grows. Each surface is one small, ideal patch, which is taken to stay as it is. A rate is that of the most reactive site that was found, however scarce, so a face with few such sites can seem as reactive as one with many. Steps, grain boundaries, dirt, later reactions, the precursor's decomposition in the gas and the growth of nuclei are left out, so a ratio of first steps' rates isn't a film's selectivity. This method's transition states missed our check against measurements: r²SCAN+rVV10 put 18 of 19, mostly of small molecules on silicon and metals, lower against the gas than experiments do, and was off by 0.38 eV on average (76% of their mean size, or 3.7 decades in a rate at 250 °C), and rev-vdW-DF2 by 0.30 eV (59%). A second check judged r²SCAN+rVV10's mean errors by pass marks that we fixed beforehand. Its measurements are mostly of small molecules, and its desorptions mostly of weakly bound ones, near 200 K. The 55 free-energy barriers to desorption from metals were 22% off, mostly too high, which passes, but is no better than guessing one value for all (rev-vdW-DF2 was 30% off, mostly too low, and misses). Without Au and Ag r²SCAN+rVV10's error is 32%, which would miss. The 31 on bare oxides and graphite were 18% off, which passes (rev-vdW-DF2 was 29% off, and misses). The 20 prefactors of desorption were 1.5 decades off, mostly too high, which only just passes, but is no better than guessing one value for all. The 16 free-energy barriers to a first reaction on metals were 26% off, mostly too low, which misses (rev-vdW-DF2 was 26% off, mostly too low, and misses). The 14 free-energy barriers to a layer's decomposition on metals were 51% off, mostly too high, which misses, and is no better than guessing one value for all (rev-vdW-DF2 was 50% off, and misses). The worst was four times too high, in a perfect layer that left its fragments no free site, and 3 more layers gave no value. The 10 chances that a precursor reacts at a collision were 4.2 decades off, too high in 8, which misses, and is no better than guessing one value for all (rev-vdW-DF2 was 4.0 decades off, too high in 8, and misses). About half of those references are our estimates from the dose that saturates a face, whereas the calculation is for its best site. The 12 chances that H₂ or CH₄ reacts at a collision with a metal were 1.6 decades off, too high in 12, which passes (rev-vdW-DF2 was 1.0 decades off, too high in 10, and passes). The 43 full layers' densities were 27% off, which misses. On metals the outcome was right for 42 of 43 molecules that react on heating, and 18 of 27 that leave whole, which misses. Another 5 of its slowest cases hadn't ended. No rate was checked for a precursor of Mo, Ru or Hf, on a native oxide, or for any precursor on a layer. The NiSi(010) slab isn't in its lowest form. The values here count from the slab as it was prepared, unless they say otherwise. We didn't test whether a state has taken a lower form. The SiO₂ slab isn't in its lowest form. The values here count from the slab as it was prepared, unless they say otherwise.", "definitions": "Energies are electronic ones, in eV, with no zero-point term. A binding energy, a top and a reaction energy count from the surface and the molecule apart, and are negative where they lie lower. A reaction's top is its highest saddle, or what stands in for one, and its products may lie higher still. Its barrier is that top above the whole molecule's bound state, as it's given. No barrier was searched between that state and the gas or a path's start, so the desorption barrier is taken as the binding's size. A reaction's values are those of the site where its path was followed, and its product may lie lower at another. A table of the fastest reaction's rates takes each method's own fastest at each temperature. A star marks what is bound to the surface, and ·H a molecule or ligand that has taken up a hydrogen.", "rates": {"about": "Rates are by transition-state theory, from each named method's energies on r²SCAN+rVV10's structures, with a value for each temperature. The spread is the range of the methods' logarithms. rev-vdW-DF2 and optB88-vdW are close kin, so their agreement shows little. Gases are ideal, with their translation, rigid rotation, symmetry number and spin. Calculated vibrations are r²SCAN+rVV10's harmonic ones, of the whole molecule and of the surface's light atoms that it engages. A small imaginary one counts as real, and any under 50 cm⁻¹ is raised to that. Every site is taken to cover 0.2 nm², to match the calculated one, to ignore its neighbours and to trap each molecule that strikes it while it's empty. Desorption follows from that by detailed balance. “At once” marks a constant over kT/h, about 10¹³ s⁻¹, where this theory fails and no spread is given. A reaction's rate is how fast an unreacted site is converted for good, if that were its only reaction. A product can fall back until its by-product leaves, or until a further step uses it up, which is assumed to take a second. Only the time that a site spends unreacted is counted, so a rate can exceed that step's. An H atom that splits off an arriving molecule on a metal is assumed not to return. The rate includes the wait for a molecule, so it can't exceed the collisions, and methods that all reach that limit may still differ on the barrier. Tunnelling, other conformers and a weakly bound molecule's free gliding are left out, so the spread isn't the whole error. These are single steps on an ideal face, and not rates of growth.", "celsius": [150, 250, 350], "pressures_Pa": {"precursor": 10, "co-reactant": 100}}, "surfaces": {"NiSi(010)": {"is": "bare NiSi(010), in the setting Pnma, whose b is the shortest axis", "note": "This five-layer slab takes a (1×2) distortion of up to 0.5 Å, which is calculated and not a measured one, and an adsorbate can change it.", "work_function_eV": {"r²SCAN+rVV10": 4.78}}, "SiO₂": {"is": "amorphous SiO₂ with 4.1 OH per nm²", "note": "This is one patch of 1.5 nm² of one glass, whose sites differ from each other and from other patches'. It has strained small rings, and hollows about 5 Å deep.", "slab's_band_edges_from_the_vacuum_eV": {"r²SCAN+rVV10": {"highest_filled": -8.15, "lowest_empty": -1.93}, "HSE06-D3(BJ)": {"highest_filled": -9.09, "lowest_empty": -1.75}}}}, "precursor_on_the_clean_surfaces": {"NiSi(010)": {"cell": "1.13 nm², 80 atoms before the gas, 3×3 k-points and 510 eV", "doubts": ["Some of these results are doubtful; see the notes after them."], "whole_molecule": {"shortest_distances_Å": {"its Ru to the face's Si": 2.34, "its C to the face's Si": 1.99, "its C to the face's Ni": 2.31}, "its_most_stretched_bond": "Ru–C, by 103%", "bader_charge_of_the_bound_molecule_e": -0.76, "binding_energy_eV": {"r²SCAN+rVV10": -2.31, "rev-vdW-DF2": -1.97, "optB88-vdW": -2.01, "spread": "0.34 eV (15%)"}, "vibrations": "calculated"}, "fastest_reaction_by_r²SCAN+rVV10_at_250_C": {"equation": "RuCp₂ → C₁₀H₉Ru* + H*, by C–H scission", "doubts": ["Some of these results are doubtful; see the notes after them."], "sort": "scission of one of its C–H bonds", "lengths_at_its_top_Å": {"C–H, parting": 1.71}, "bader_charge_of_the_gas's_atoms_at_its_end_e": -2.99, "vibrations": "calculated", "log10_prefactor_per_second_at_250_C": 12.3, "notes_on_the_results": {"doubts": ["By r²SCAN+rVV10 at 250 °C its H could return within a second, so its rate holds only if that H is carried off.", "On its path the molecule comes near its periodic image, so the values include that contact.", "Its reaction energy is that of a lower form of the product, to which no way was calculated."]}}, "other_reactions": [{"equation": "RuCp₂ → Ru(C₅H₅)* + C₅H₅*", "doubts": ["Some of these results are doubtful; see the notes after them."], "notes_on_the_results": {"doubts": ["One of its bonds parts where no saddle was located, so its saddle is that of another stage.", "On its path the molecule comes near its periodic image, so the values include that contact.", "Its reaction energy is that of a lower form of the product, to which no way was calculated."]}}], "notes_on_the_results": {"doubts": ["The bound molecule has a bond far longer than in the gas (Ru–C, by 103%), so it's only loosely called whole. Its binding, and the barriers that count from it, are those of a molecule that has already opened or partly come apart."]}}}, "co_reactant_on_the_clean_surface": {"NiSi(010)": {"cell": "1.13 nm², 80 atoms before the gas, 3×3 k-points and 510 eV", "whole_molecule": {"shortest_distances_Å": {"its H to the face's Ni": 1.68}, "its_most_stretched_bond": "H–H, by 10%", "bader_charge_of_the_bound_molecule_e": -0.03, "binding_energy_eV": {"r²SCAN+rVV10": -0.33, "rev-vdW-DF2": -0.17, "optB88-vdW": -0.1, "spread": "0.23 eV (70%)"}, "vibrations": "calculated", "desorption": {"log10_prefactor_per_second_at_250_C": 14.9, "log10_rate_constant_per_second": {"r²SCAN+rVV10": [12.1, 12.7, 13.0], "rev-vdW-DF2": ["at once", "at once", "at once"], "optB88-vdW": ["at once", "at once", "at once"]}}}, "fastest_reaction_by_r²SCAN+rVV10_at_250_C": {"equation": "H₂ → H* + H*", "doubts": ["Some of these results are doubtful; see the notes after them."], "sort": "scission of its H–H bond", "lengths_at_its_top_Å": {"H–H, parting": 1.44}, "bader_charge_of_the_gas's_atoms_at_its_end_e": -1.34, "barrier_eV": {"r²SCAN+rVV10": 0.45, "rev-vdW-DF2": 0.42, "optB88-vdW": 0.44, "spread": "0.03 eV (7%)"}, "top_eV": {"r²SCAN+rVV10": 0.12, "rev-vdW-DF2": 0.24, "optB88-vdW": 0.34, "spread": "0.22 eV (183%)"}, "reaction_energy_eV": {"r²SCAN+rVV10": -1.33, "rev-vdW-DF2": -1.05, "optB88-vdW": -1.06, "spread": "0.28 eV (21%)"}, "vibrations": "calculated", "log10_prefactor_per_second_at_250_C": 12.9, "notes_on_the_results": {"doubts": ["Its reaction energy is that of a lower form of the product, to which no way was calculated."]}}, "log10_rate_of_the_fastest_reaction_per_site_per_second": {"r²SCAN+rVV10": [2.7, 2.9, 3.1], "rev-vdW-DF2": [1.2, 1.7, 2.1], "optB88-vdW": [0.1, 0.8, 1.3], "spread": [2.6, 2.1, 1.8]}}}, "co_reactant_on_what_the_precursor_leaves_at_250_C": {"SiO₂": {"the_fragment": "It's the product of O–H* + RuCp₂ → O–Ru(C₅H₅)* + CpH. The fragment is taken as given. An atom that is called the face's may be the fragment's.", "cell": "1.45 nm², 111 atoms before the gas, 1×1 k-points and 540 eV", "whole_molecule": {"shortest_distances_Å": {"its H to the face's Ru": 1.76}, "its_most_stretched_bond": "H–H, by 13%", "bader_charge_of_the_bound_molecule_e": -0.02, "binding_energy_eV": {"r²SCAN+rVV10": -0.39, "rev-vdW-DF2": -0.32, "optB88-vdW": -0.32, "HSE06-D3(BJ)": -0.38, "ωB97M-V": -0.4, "spread": "0.08 eV (21%)"}, "vibrations": "calculated", "desorption": {"log10_prefactor_per_second_at_250_C": 15.2, "log10_rate_constant_per_second": {"r²SCAN+rVV10": [11.8, 12.4, 12.9], "rev-vdW-DF2": [12.6, "at once", "at once"], "optB88-vdW": [12.6, "at once", "at once"], "HSE06-D3(BJ)": [11.9, 12.5, 13.0], "ωB97M-V": [11.7, 12.3, 12.8], "spread": [0.9, null, null]}}}, "fastest_reaction_by_r²SCAN+rVV10_at_250_C": {"equation": "Ru(C₅H₅)* + H₂ → RuH* + CpH", "doubts": ["Some of these results are doubtful; see the notes after them."], "sort": "transfer of its hydrogen to the fragment's C₅H₅", "lengths_at_its_top_Å": {"H–H, parting": 3.1, "H–C, forming": 1.1, "Ru–H, forming": 1.58}, "barrier_eV": {"r²SCAN+rVV10": 1.33, "rev-vdW-DF2": 1.29, "optB88-vdW": 1.24, "HSE06-D3(BJ)": 1.42, "ωB97M-V": 1.52, "spread": "0.28 eV (21%)"}, "top_eV": {"r²SCAN+rVV10": 0.94, "rev-vdW-DF2": 0.97, "optB88-vdW": 0.92, "HSE06-D3(BJ)": 1.04, "ωB97M-V": 1.13, "spread": "0.21 eV (22%)"}, "reaction_energy_with_the_by_product_in_the_gas_eV": {"r²SCAN+rVV10": 4.0, "rev-vdW-DF2": 4.14, "optB88-vdW": 4.1, "HSE06-D3(BJ)": 3.87, "ωB97M-V": 3.74, "spread": "0.40 eV (10%)"}, "the_same_with_the_product_settled_to_a_lower_form_which_the_rates_do_not_use_eV": {"r²SCAN+rVV10": 2.6, "rev-vdW-DF2": 2.95, "optB88-vdW": 2.92, "HSE06-D3(BJ)": 2.49, "ωB97M-V": 2.49, "spread": "0.46 eV (18%)"}, "desorption_barrier_of_the_by_product_eV": {"r²SCAN+rVV10": 4.0, "rev-vdW-DF2": 4.05, "optB88-vdW": 4.04, "HSE06-D3(BJ)": 3.75, "ωB97M-V": 3.51, "spread": "0.54 eV (14%)"}, "vibrations": "calculated", "log10_prefactor_per_second_at_250_C": 12.4, "notes_on_the_results": {"doubts": ["By r²SCAN+rVV10 at 250 °C its product mostly falls back, so its rate rests on the assumed further step, and would be higher if that is quicker.", "Another proposed path, which might be lower, came to nothing in DFT."]}}, "log10_rate_of_the_fastest_reaction_per_site_per_second": {"r²SCAN+rVV10": [-12.3, -11.9, -11.7], "rev-vdW-DF2": [-13.2, -12.7, -12.3], "optB88-vdW": [-12.9, -12.4, -12.1], "HSE06-D3(BJ)": [-13.6, -12.9, -12.5], "ωB97M-V": [-15.0, -14.1, -13.5], "spread": [2.7, 2.2, 1.8]}, "other_reactions": [{"equation": "Ru(C₅H₅)* + H₂ → RuH(C₅H₅)* + H*, with that H on an atom that held the fragment", "r²SCAN+rVV10": {"top_eV": 0.51, "reaction_energy_eV": 0.4}, "notes_on_the_results": {"doubts": ["At 250 °C its product mostly falls back."]}}]}}, "comparison": {"about": "These are calculated steps on ideal slabs, and no forecast of whether or where a film grows, even where the methods agree. A rule that we built on such steps called 22 of 50 published cases of selective deposition rightly (44%), where always saying “no selectivity” gets 25. What follows comes from the same states as the rates above. The precursor's uptake is how often an empty site gains it for at least a second. Where the bound molecule stays that long, every collision is assumed to count, less any that a calculated saddle before that state turns back. Otherwise it's the collisions times the chance of its likeliest reaction that leaves its central atom there. It has a range where a product can fall back or carry that atom off, or where the whole molecule, if it ignored its neighbours, would fill most sites but leaves within a second, as the further step that uses that state up takes a second or no time. Where r²SCAN+rVV10 has a by-product leave within that second, its calculated exit is the further step, and gives no range.", "log10_of_the_precursor's_uptake_on_NiSi(010)_over_that_on_SiO₂": {"r²SCAN+rVV10": ["12.3 to 17.2", 14.6, 12.2], "rev-vdW-DF2": ["13.1 to 17.4", 14.6, 11.8], "optB88-vdW": ["8.4 to 13.1", 11.6, 9.4], "spread": [4.7, 3.0, 2.8]}, "at_250_C": "By r²SCAN+rVV10, on NiSi(010) the precursor binds by 2.3 eV and stays, and is assumed to be taken up at every collision, which is an upper limit, as any barrier on its way in is left out. On NiSi(010) its bound state already has a bond far longer than in the gas, and so is partly reacted. On SiO₂ the precursor is taken up by reacting (O–H* + RuCp₂ → O–Ru(C₅H₅)* + CpH), at under 10^-10 s⁻¹. Its calculated uptake is at least tenfold faster on NiSi(010) by all 3 methods."}, "run_times": {"about": "Measured hours of all the calculations that this pair draws on, most of which other records share. A card is a GPU.", "programs": ["dft", "dft", "PET-MAD-S 1.6.0", "simple-dftd3 1.7"], "r²SCAN+rVV10": {"core_hours": 1017.32}, "rev-vdW-DF2": {"core_hours": 40.4}, "optB88-vdW": {"core_hours": 41.87}, "HSE06-D3(BJ)": {"core_hours": 29.04, "card_hours": 0.06}, "ωB97M-V": {"core_hours": 95.82, "card_hours": 0.15}, "searches, and other runs": {"core_hours": 213.54, "card_hours": 0.12}}}